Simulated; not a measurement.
{"formula": "Mg2CuGe", "space_group": "P2_1/m", "property": "optical response and colour of a metal", "method": {"name": "r²SCAN", "program": "dft", "known_error": "In our tests on 21 metals, its reflectance near 633 nm missed the measured one by 4 percentage points in the median, but by 19 to 28 in copper, TiN and AuAl₂, and in an earlier test by 38 in VN."}, "notes": ["The spectrum is that of independent particles, without local fields or spin–orbit coupling. The free electrons' damping isn't calculated, but taken as 0.1 eV. The transitions between bands are smeared by 0.1 eV, and their lifetimes, which would smooth peaks and dips, are left out.", "A reflectance is a flat surface's at normal incidence, and the colour is that of its mirror reflection in daylight. They and ε are means over polarisations. The film is free-standing and has that mean ε, and the sunlight is AM1.5G. The sphere is far smaller than the wavelength, and a value for a range is a mean over photon energy. The dip is the lowest clear local minimum from 390 to 750 nm, and its place is only rough.", "r²SCAN puts the filled d bands of Cu too high, so any transitions from them begin too low, in a true metal by some tenths of an eV.", "The lowest plasmon is taken as the first energy at which ε₁ rises through zero with an ε₂ under 2, or under 5 if that zero is sharp. The strongest peak of energy loss can lie far higher. Over 8 eV ε₁ often grazes zero, so the plasmon can be many eV wide, and another zero could have counted. Its energy hasn't been tested against measurement."], "structure": {"cell": {"a": 5.308, "b": 4.168, "c": 6.616, "beta": 109.6}, "sites": [["Mg", "2e", 0.1503, 0.25, 0.4192], ["Mg", "2e", 0.2262, 0.25, 0.9212], ["Cu", "2e", 0.6112, 0.25, 0.3215], ["Ge", "2e", 0.6626, 0.25, 0.7665]], "relaxed_in": "r²SCAN", "starting_structure": "a calculated one from the Alexandria database"}, "values": {"unscreened_plasma_energy_of_free_electrons_eV": 5.23, "least_unscreened_plasma_energy_over_polarisations_eV": 3.81, "polarisation_of_plasmon_and_onset": "in the direction in which the crystal conducts best", "lowest_plasmon_eV": 13.99, "interband_onset_eV": null, "reflectance_percent": {"450 nm": 58, "550 nm": 57, "633 nm": 55, "650 nm": 54}, "permittivity_at_633_nm": {"ε1": 2.0, "ε2": 20}, "dip_in_reflectance": {"wavelength_nm": 690, "reflectance_percent": 53}, "interband_ε2": {"0.5 eV": 54, "0.75 eV": 43, "1 eV": 30, "1.25 eV": 23, "1.5 eV": 18, "2 eV": 20, "3 eV": 21, "5 eV": 5.0}, "colour_CIELAB": {"L*": 80, "a*": -1, "b*": -1, "C*": 1}, "sunlight_absorbed_by_an_opaque_piece_percent": 37, "daylight_through_a_10_nm_film_percent": 21, "width_of_hyperbolic_range_eV": 0.0, "absorption_of_a_small_sphere_in_water_um2_per_um3": {"400 to 700 nm": 12, "700 to 1350 nm": 5.7}, "mean_interband_ε2_from_800_to_2500_nm": 32}, "ground_state": {"method": "r²SCAN", "program": "dft", "energy_above_hull_meV_per_atom": 139, "magnetic_order": "none"}, "notes_on_the_results": {"notes": ["The free electrons' plasma energy is 5.23 eV (6.0 at 7° from c, 5.7 along b and 3.8 nearly perpendicular to the bc plane). The plasmon is given for light polarised in the direction in which the crystal conducts best. With the transitions between bands, the lowest plasmon lies at 13.99 eV, where that polarisation's ε₁ rises through zero and ε₂, with the free electrons' part, is 0.38.", "Up to 8 eV, the mean ε₂ of the transitions between bands has a local peak of 22 at 2.5 eV. For light polarised in the direction in which the crystal conducts best, the ε₂ of the transitions between bands is already over 1 at 0.3 eV, the lowest energy that is looked at, so no onset is given. A clear window, in which it stays under 1 just above the plasmon, is looked for only where the plasmon lies under 5 eV.", "At 633 nm, by axis, ε is −12 + 20i at 10° from c, 4.6 + 18i along b and 14 + 21i nearly perpendicular to the bc plane. Depending on the polarisation, the reflectance runs from 49 to 67%, a contrast of 19 points by the unrounded values.", "The absorption of a small sphere of it in water has no strong, clear peak between 0.5 and 5 eV, but rises to 89 μm² per μm³ by 5 eV. The sphere's plasmon needs ε₁ near −3.5 and a small ε₂.", "From 1.14 eV to 3.02 eV, ε₁ is negative for one polarisation and positive for another. But to count as hyperbolic it has to be larger in size than ε₂ in both, and no such range is 0.05 eV wide. Within that stretch it comes nearest at 1.76 eV, where ε is −12 + 18i at 9° from c and 10 + 16i nearly perpendicular to the bc plane."]}, "run_times": {"this_property": ["r²SCAN single point with independent-particle optics (8 atoms, 504 k-points, 252-point k-mesh for the optics, 96 bands, k·p interpolation between the k-points): 2.8 min on 4 vCPUs (Intel Xeon)."]}}